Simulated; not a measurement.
{"formula": "Sr2C2I", "space_group": "P-1", "property": "optical response and colour of a metal", "method": {"name": "r²SCAN+rVV10", "program": "dft", "known_error": "In our tests on 21 metals, its reflectance near 633 nm missed the measured one by 4 percentage points in the median, but by 19 to 28 in copper, TiN and AuAl₂, and in an earlier test by 38 in VN."}, "notes": ["The spectrum is that of independent particles, without local fields or spin–orbit coupling. The free electrons' damping isn't calculated, but taken as 0.1 eV. The transitions between bands are smeared by 0.1 eV, and their lifetimes, which would smooth peaks and dips, are left out.", "A reflectance is a flat surface's at normal incidence, and the colour is that of its mirror reflection in daylight. They and ε are means over polarisations. The film is free-standing and has that mean ε, and the sunlight is AM1.5G. The sphere is far smaller than the wavelength, and a value for a range is a mean over photon energy.", "The lowest plasmon is taken as the first energy at which ε₁ rises through zero with an ε₂ under 2, or under 5 if that zero is sharp. The strongest peak of energy loss can lie far higher. Over 8 eV ε₁ often grazes zero, so the plasmon can be many eV wide, and another zero could have counted. Its energy hasn't been tested against measurement."], "structure": {"cell": {"a": 4.413, "b": 7.677, "c": 7.975, "alpha": 78.83, "beta": 76.02, "gamma": 87.79}, "sites": [["Sr", "2i", 0.0261, 0.3458, 0.3234], ["Sr", "2i", 0.3291, 0.1183, 0.7071], ["C", "2i", 0.1282, 0.9791, 0.4491], ["C", "2i", 0.4113, 0.4364, 0.499], ["I", "2i", 0.2894, 0.7354, 0.0077]], "relaxed_in": "r²SCAN+rVV10", "starting_structure": "a calculated one from the Open Quantum Materials Database"}, "values": {"unscreened_plasma_energy_of_free_electrons_eV": 1.87, "least_unscreened_plasma_energy_over_polarisations_eV": 0.95, "polarisation_of_plasmon_and_onset": "in the direction in which the crystal conducts best", "lowest_plasmon_eV": 11.67, "interband_onset_eV": null, "reflectance_percent": {"450 nm": 9, "550 nm": 11, "633 nm": 22, "650 nm": 23}, "permittivity_at_633_nm": {"ε1": 2.0, "ε2": 3.5}, "interband_ε2": {"0.5 eV": 14, "0.75 eV": 5.0, "1 eV": 4.9, "1.25 eV": 5.1, "1.5 eV": 2.7, "2 eV": 3.3, "3 eV": 1.5, "5 eV": 1.5}, "colour_CIELAB": {"L*": 43, "a*": 15, "b*": 12, "C*": 19}, "sunlight_absorbed_by_an_opaque_piece_percent": 75, "daylight_through_a_10_nm_film_percent": 78, "width_of_hyperbolic_range_eV": 0.51, "absorption_of_a_small_sphere_in_water_um2_per_um3": {"400 to 700 nm": 14, "700 to 1350 nm": 15}, "mean_interband_ε2_from_800_to_2500_nm": 5.5}, "ground_state": {"method": "r²SCAN+rVV10", "program": "dft", "energy_above_hull_meV_per_atom": 32, "magnetic_order": "none"}, "notes_on_the_results": {"notes": ["The free electrons' plasma energy is 1.87 eV (2.4 at 8° from b, 2.0 nearly perpendicular to the bc plane and 0.9 nearly perpendicular to the ab plane). The plasmon is given for light polarised in the direction in which the crystal conducts best. That polarisation's ε₁ first rises through zero at 1.51 eV, but with an ε₂ of 2.1 that is too damped to count as a plasmon. With such a loss a zero counts only if its width is under a fifth of its energy, and this one's width is 0.61 eV. The lowest zero that is sharp, or has little loss, is the plasmon at 11.67 eV.", "Up to 8 eV, the mean ε₂ of the transitions between bands has local peaks of 18 at 0.4 eV and 3.6 at 1.9 eV. For light polarised in the direction in which the crystal conducts best, the ε₂ of the transitions between bands is already over 1 at 0.3 eV, the lowest energy that is looked at, so no onset is given. But it falls under 1 higher up. Counting only energies below 5 eV, it stays there longest from 2.62 eV, and that stretch ends at 4.46 eV. A clear window, in which it stays under 1 just above the plasmon, is looked for only where the plasmon lies under 5 eV.", "At 633 nm, by axis, ε is −0.74 + 2.3i at 17° from a, 1.4 + 2.7i at 14° from b and 5.4 + 5.5i nearly perpendicular to the ab plane. Depending on the polarisation, the reflectance runs from 14 to 26%, a contrast of 13 points by the unrounded values.", "Between 0.5 and 5 eV, a small sphere of it in water absorbs with its most prominent peak at 1.92 eV, where its cross-section for each volume is 20 μm² per μm³ and ε is −0.54 + 2.4i for the polarisation that absorbs most. The sphere's plasmon needs ε₁ near −3.5 and a small ε₂.", "From 0.50 eV to 1.01 eV the crystal is hyperbolic: ε₁ is negative for one polarisation and positive for another, and in both larger in size than ε₂. The loss matters least at 0.76 eV, where ε is −11 + 6.5i at 25° from a and 5.1 + 1.1i nearly perpendicular to the ab plane. Its lower end is set by the negative ε₁, and just beyond it ε is −28 + 29i at 43° from b. Its upper end is set by the negative ε₁, and just beyond it ε is −4.5 + 4.6i at 23° from b.", "The remaining notes are on the crystal's structure and ground state.", "The crystal lies 32 meV per atom above another structure of this formula, one from our own calculations in space group C2/m."]}, "run_times": {"this_property": ["r²SCAN+rVV10 single point with independent-particle optics (10 atoms, 264 k-points, 132-point k-mesh for the optics, 137 bands, k·p interpolation between the k-points): 91 s on 16 vCPUs (Intel Xeon)."]}}